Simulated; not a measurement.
{"formula": "HoAu3", "space_group": "Pmmn", "property": "plasma frequency and Fermi velocity", "method": {"name": "r²SCAN", "program": "Our DFT code and BoltzTraP2 26.3.1", "known_error": "In our tests on 28 metals, its plasma frequencies missed the measured ones by 13% in the median and were mostly too high, most of all in the magnets Fe and FeSn, at 1.7 and 2.6 times the measured."}, "notes": ["BoltzTraP2 interpolated the bands from 1448 irreducible k-points. The sums over the Fermi surface are at 300 K, without spin–orbit coupling. The plasma frequency is Drude's, unscreened. All electrons are taken to have one mean free path λ, which isn't calculated. Correlations that make electrons heavier are left out.", "The remaining notes are on the crystal's structure and ground state.", "Ho is calculated as trivalent, with its 4f electrons held in the core, so their moment and levels are left out. Its PAW file is pslibrary's, regenerated with an added f projector that was set by agreement with VASP.", "The ground state's values with spin–orbit coupling are our DFT code's without it, plus the changes that VASP finds in r²SCAN, since our DFT code can't add it with our PAW files that hold 4f electrons in the core."], "caution": "The crystal's structure or ground state is in some doubt; see the notes after the results.", "structure": {"origin_choice": 2, "cell": {"a": 4.994, "b": 6.124, "c": 5.097}, "sites": [["Ho", "2a", 0.25, 0.25, 0.1559], ["Au", "2b", 0.25, 0.75, 0.1655], ["Au", "4e", 0.25, -0.0066, 0.6613]], "relaxed_in": "r²SCAN", "starting_structure": "a measured one from the Crystallography Open Database"}, "values": {"plasma_frequency_eV": 4.84, "rms_fermi_velocity_1e5_m_per_s": 7.36, "resistivity_times_mean_free_path_1e-16_ohm_m2": 16.7, "lowest_plasma_frequency_eV": 4.41, "highest_plasma_frequency_eV": 5.15, "resistivity_times_mean_free_path_along_best_axis_1e-16_ohm_m2": 14.4, "resistivity_times_mean_free_path_along_worst_axis_1e-16_ohm_m2": 20.3}, "ground_state": {"method": "r²SCAN", "program": "our DFT code", "energy_above_hull_meV_per_atom": 0, "magnetic_order_without_4f_moments": "none"}, "notes_on_the_results": {"notes": ["The plasma frequency is 5.15 eV along b, 4.93 along a and 4.41 along c, with a root mean square of 4.84. On their own k-mesh, these sums have 0.32 states per eV and atom at the Fermi level.", "The resistivity times λ is 14.4 × 10⁻¹⁶ Ω m² along b, 16.3 along a and 20.3 along c, with a harmonic mean of 16.7.", "The remaining notes are on the crystal's structure and ground state.", "Learned potentials relaxed some other structures of this formula and put them higher, and DFT didn't calculate them, so one may still be lower."]}, "run_times": {"this_property": ["Our DFT code, r²SCAN single point with band energies (8 atoms, 300 k-points, bands at 96 k-points): 21 s on 4 vCPUs (AMD EPYC).", "Our DFT code, r²SCAN single point with band energies, 7 runs (8 atoms, 300 k-points): from 11 s (bands at 225 k-points) to 18 s (bands at 724 k-points) on 16 vCPUs (AMD EPYC), summing to 1.8 min.", "BoltzTraP2, band interpolation and Boltzmann transport, 4 runs (8 atoms): from 8 s (4 bands, 96 irreducible k-points) to 13 s (5 bands, 1,448 irreducible k-points) on 4 vCPUs (AMD EPYC), summing to 37 s.", "Together these used 33 vCPU-minutes."]}}